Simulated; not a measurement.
{"formula": "Ti5Mn7", "space_group": "P-3m1", "property": "magnetocrystalline anisotropy and orbital moments", "method": {"name": "r²SCAN with spin–orbit coupling, in the projected form, by second variation, summed by tetrahedra, without the spins' canting", "program": "dft", "known_error": "On 20 ferromagnetic metals in our tests, given their measured structures and orders, it had the measured easy direction for 16 and the anisotropy constant within a factor of two for 10, but another order can reverse its sign. r²SCAN has no unique form for spins that can tilt. On 60 random magnets with small cells, in the DFT code but with smearing, older PAW data and coarser k-meshes, the spin–orbit part in its multicollinear form, which we trust less, differed from the projected form's by a median of 21%, and had the other sign for 6."}, "notes": ["The anisotropy is for 0 K, and includes the dipolar energy. We haven't tested the orbital moments against measurements.", "The remaining notes are on the crystal's structure and ground state.", "r²SCAN can give a metal moments that are too large, or that the real one lacks, and can choose the wrong order."], "values": {"anisotropy_constant_MJ_per_m3": -0.91, "anisotropy_energy_meV_per_magnetic_atom": -0.14, "easy_plane_at_right_angles_to": "c", "direction_is_clear_of_the_k_point_error": true, "field_that_turns_it_out_of_the_plane_T": 4.5, "spin_magnetisation_T": 0.51, "orbital_moments_μB": {"spins along c": {"Ti1": -0.011, "Ti2": -0.012, "Ti3": -0.009, "Mn1": 0.009, "Mn2": 0.008}, "spins along a": {"Ti1": -0.01, "Ti2": -0.014, "Ti3": -0.014, "Mn1": 0.01, "Mn2": 0.006}}}, "structure": {"cell": {"a": 5.081, "c": 7.693}, "sites": [["Ti", "1a", 0, 0, 0], ["Ti", "2d", "1/3", "2/3", 0.0647], ["Ti", "2d", "1/3", "2/3", 0.4388], ["Mn", "1b", 0, 0, 0.5], ["Mn", "6i", 0.1721, 0.8279, 0.7408]], "relaxed_in": "r²SCAN", "starting_structure": "a calculated one from the Materials Project"}, "ground_state": {"method": "r²SCAN", "program": "dft", "energy_above_hull_meV_per_atom": null, "magnetic_order": "ferrimagnetic"}, "notes_on_the_results": {"notes": ["In the calculated order, spins are opposed in all of the Mn1–Mn2 pairs at 2.39 Å and in none of the Mn2–Mn2 pairs at 2.46 Å. An element's sites are numbered as they come in the structure. The real crystal's pattern can be another.", "Spin–orbit coupling is added to the collinear state by second variation. In r²SCAN the spin moments within atomic spheres are Ti1 −0.83, Ti2 −1.12, Ti3 −0.86, Mn1 −2.27, Mn2 2.65 μB. The magnetic atoms are taken to be those of Mn1 and Mn2.", "The spins lie in the plane at right angles to c. Along c they cost 0.140 meV per magnetic atom more, so K = −0.91 MJ/m³.", "In meV per magnetic atom, the energy along a less that along c is made of −0.042 from spin–orbit coupling in second variation with smearing, +0.001 from removing the smearing and −0.099 from the dipolar fields between the atoms (without a sample's shape). Half the change in each element's spin–orbit energy is Ti +0.000, Mn −0.041. That splits what two elements cause together equally between them, and would add up to the first part if second order were exact.", "Orbital moments are means over a site's atoms, projected on orthogonalised (Löwdin) atomic orbitals, in second variation, and positive where parallel to the atom's spin.", "As a magnet it has no easy axis, and so no magnetic hardness.", "The dipolar part is summed over the spin density of the run without spin–orbit coupling. It leaves out each atom's field on itself, taking an atom to be all the points that lie nearest to it. With touching spheres as the atoms, it would be −0.103 meV per magnetic atom, in place of −0.099.", "In its projected form, r²SCAN sees the spin density only along the direction that is being tested, so a tilt of the spins away from that direction has no exchange field. Symmetry lets the spins cant when they lie along some of these directions. The projected form leaves out the energy of that canting, which can exceed the whole anisotropy, and reverse its sign.", "The finest k-mesh has 2,304 points. The directions' energies are summed on it by tetrahedra, which have no smearing but converge more slowly with the k-mesh. The density, the spin and orbital moments and the elements' shares have a Gaussian smearing of 0.1 eV. The PAW data and the cutoff, of 528 eV, are the defaults of the DFT code.", "The remaining notes are on the crystal's structure and ground state.", "The energy above the hull isn't given."]}, "run_times": {"this_property": ["r²SCAN single point (12 atoms, 288 k-points, spin-polarised): 31 s on 4 vCPUs (Intel Xeon).", "NumPy and SciPy, dipolar sum over the spin density: 6 s on 4 vCPUs (Intel Xeon).", "r²SCAN single point with force-theorem magnetic anisotropy, continued from the converged state (12 atoms, 288 k-points, 2,304-point k-mesh for the non-self-consistent bands, spin-polarised): 5.9 min on 4 vCPUs (Intel Xeon).", "Together these used 26 vCPU-minutes."]}}